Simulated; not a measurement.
{"step": "Ti(CH2)(CH3)* → Ti(CH3)* + CH2*", "face": "C49-TiSi₂(021)", "about": "Part of a network of reactions for the thermal atomic layer deposition of TiSi2 on itself. The slab was cut from the crystal at rev-vdW-DF2's lattice (a = 3.537, b = 13.585, c = 3.572 Å), and is 8.6 Å thick, with its lowest 56% of atoms held and Si outermost. In rev-vdW-DF2 it had the lowest surface energy, by only 0.1%, of 34 endings of 9 low-index faces that aren't polar, each in its smallest cell, at chemical potentials midway between those of the film's equilibria with its two neighbouring solids. In rev-vdW-DF2's tests of this slab with Cl, CO and an adatom, a finer k-mesh than the energies' moved an energy of adsorption by up to 0.010 eV (0.7%), a wider cell (where the site was the same) by 0.01 eV (0.8%), and more held layers by 0.04 eV (3.3%), where the percentages are of those energies' mean size. By rev-vdW-DF2's static energies this ending would take up more Si even at the film's Si-poor limit, so a lone fragment here binds to a face that would probably be partly covered. The solid TiSi2 of a cycle's reactions is the usual form, against which this one's static energy is -0.015 eV an atom in rev-vdW-DF2. The film is taken to be this form of the crystal, though it may grow in another, or be amorphous.", "method": "Plane-wave PAW DFT in our DFT code. rev-vdW-DF2 made the structures and vibrations, from starts that learned potentials proposed, and r²SCAN+rVV10, optB88-vdW and RPBE are single points on those structures. optB88-vdW is close kin to rev-vdW-DF2, so their agreement shows little, and RPBE has no dispersion, so it binds large fragments too weakly. A star marks what is adsorbed. Each fragment is alone in its cell on a clean face, where a film that grows is crowded and rough. Energies are electronic, with no zero-point energy unless they say so. The slab is Ti30Si60, with its lowest 50 atoms held, in a cell of 1.36 nm² by 25 Å, with a dipole correction. Its k-mesh is 2×2 shifted for structures and 3×3 for energies, which are extrapolated from a Gaussian smearing of 0.2 eV. Each energy had a search for lower electronic states. rev-vdW-DF2's also tested for a magnet, and the other methods have spin only where it found one. Wavenumbers are with the slab held still, so by the reduced mass the stretch of a bond to one of its atoms is too low, by up to about half where that atom is much the lighter. Reactants and products are each at their lowest found, and apart, from runs that aren't among those timed here. Atoms count as bonded within 1.22 times the sum of their covalent radii plus 0.1 Å, and hollows of different stacking aren't told apart.", "search": "The learned potential PET-MAD began 18 scans and 40 guesses with the bonds half made, and refined the lowest, which it also tried at 24 other places. Another learned potential climbed from 32 copies of the lowest tops. DFT tried 4 of the lowest paths, and a lower one may exist. Moves between sites and conformers are taken to be faster than the step. One calculator jumped between all these structures, which is the likely cause of any warning on its trajectory's energy.", "known_errors": ["Against 15 barriers of small molecules on Ru, Rh, Ir and NiAl, derived from measurements (three are those of functionals that match molecular beams, one of them RPBE), the mean absolute error was 0.41 eV (46% of the mean size) in rev-vdW-DF2, 0.50 (55%) in r²SCAN+rVV10, 0.35 (39%) in optB88-vdW and 0.16 (18%) in RPBE. On average rev-vdW-DF2 put the 7 from the gas 0.56 eV (77%) too low, the 5 splittings on the surface 0.29 eV (31%) too low and the 3 recombinations 0.28 eV (22%) too high. In rev-vdW-DF2, 29 differences between them of over 0.2 eV (0.87 on average) were 58% off, and 86% had the right sign. So rev-vdW-DF2 missed our pass mark (0.2 eV and 25%, with differences under 50% off and 85% right in sign). RPBE met it. Trends between faces are barely tested. No measured case had a halogen, a precursor or a large ligand, or was on Mo or a silicide.", "In all 26 whole reactions that were checked against tabulated enthalpies (of metal halides, carbonyls and RuO₄), all four methods put the way from the gaseous precursor to the film too far uphill, by a mean 1.6 to 1.9 eV a molecule (47% to 57% of the mean size). Their spread doesn't show this error, and how it's shared among the steps is unknown.", "A random 162 steps were searched again on PET-MAD alone, about three times as hard and from another seed. In rev-vdW-DF2 its top was over 0.1 eV lower (about 14% of a typical barrier) in 24, and that much higher in 11. Only 10 of the lower ones were converged saddles that lead to the products, and those were at most 0.5 eV lower.", "As a test of the program alone, VASP made r²SCAN+rVV10 single points on the same structures for 1099 steps of smaller fragments without spin. Its barriers differed from our DFT code's by a mean 0.004 eV (0.6% of their mean size), and by at most 0.03."], "outcome": "The top is a saddle that was converged on DFT's forces, with a negative curvature along its mode. DFT relaxations from its two sides gave the structures before and after it. Those could stop at 0.05 eV/Å, so either may be a shelf and no true minimum.", "top_above_the_reactants_eV": {"rev-vdW-DF2": 0.85, "r²SCAN+rVV10": 0.94, "optB88-vdW": 0.84, "RPBE": 0.76, "range": "0.18 eV, 21% of their mean size (0.10 eV without RPBE)"}, "reaction_energy_eV": {"rev-vdW-DF2": 0.02, "r²SCAN+rVV10": 0.05, "optB88-vdW": 0.02, "RPBE": 0.02, "range": "0.03 eV, of values near zero (0.03 eV without RPBE)", "signs": "too near zero to tell"}, "rates": {"about": "By transition-state theory, at kT/h over the highest in free energy of the top and the two sides, with no tunnelling, diffusion or count of equivalent paths. Where two fragments meet, a constant is per site, and is to be multiplied by both coverages. The adsorbate's atoms vibrate harmonically on a rigid slab, with imaginary modes and those under 50 cm⁻¹ raised to that, which understates the entropy of what is loosely bound.", "°C": [200, 300, 400], "forward": {"rev-vdW-DF2_zero_point_change_to_the_top_eV": 0.0, "rev-vdW-DF2_prefactor_over_the_top_at_300_°C_per_s": "6.5e+12", "log10_rate_constant_per_s": {"rev-vdW-DF2": [3.7, 5.4, 6.5], "r²SCAN+rVV10": [2.8, 4.5, 5.8], "optB88-vdW": [3.9, 5.5, 6.6], "RPBE": [4.7, 6.2, 7.2], "range": [1.9, 1.7, 1.4], "range_without_RPBE": [1.1, 1.0, 0.8]}}, "backward": {"rev-vdW-DF2_zero_point_change_to_the_top_eV": -0.07, "rev-vdW-DF2_prefactor_over_the_top_at_300_°C_per_s": "3.7e+13", "log10_rate_constant_per_s": {"rev-vdW-DF2": [5.4, 6.9, 7.9], "r²SCAN+rVV10": [4.7, 6.3, 7.5], "optB88-vdW": [5.6, 7.0, 8.0], "RPBE": [6.3, 7.7, 8.6], "range": [1.6, 1.4, 1.1], "range_without_RPBE": [0.9, 0.7, 0.5]}}}, "in_rev-vdW-DF2": {"apart": {"Ti(CH2)(CH3)*": "Ti to 3 Si and 3 Ti; C to 1 Si and 2 Ti", "Ti(CH3)*": "Ti to 4 Si and 2 Ti; C to 1 Si", "CH2*": "C to 1 Si and 1 Ti"}, "along_the_path": {"before": {"eV_against_the_top_on_the_structures_mesh": -0.85, "parting_Ti1–C2_Å": 2.13, "bonded": "Ti to 3 Si and 3 Ti; C to 1 Si and 2 Ti"}, "top": {"eV_against_the_top_on_the_structures_mesh": 0.0, "parting_Ti1–C2_Å": 2.68, "bonded": "Ti to 4 Si and 2 Ti; C to 2 Si and 1 Ti"}, "after": {"eV_against_the_top_on_the_structures_mesh": -0.43, "parting_Ti1–C2_Å": 3.67, "bonded": "Ti to 4 Si and 2 Ti; C to 2 Si and 2 Ti; H to 1 Ti"}}, "at_the_top": {"bonds_to_the_slab_Å": {"Ti1–Si(s)": [2.53, 2.56, 2.73, 2.76], "Ti1–Ti(s)": [2.87, 2.93], "C2–Si(s)": [1.91, 2.33], "C2–Ti(s)": [2.36]}, "own_bonds_Å": {"C2–H3": 1.11, "C2–H4": 1.12, "Ti1–C5": 2.1, "C5–H6": 1.11, "C5–H7": 1.1, "C5–H8": 1.11}, "bader_charge_e": -0.24, "bader_charges_e": {"Ti1": 1.31, "C2": -1.16, "H3": 0.06, "H4": 0.02, "C5": -0.48, "H6": -0.0, "H7": 0.0, "H8": -0.0}, "work_function_eV": {"clean": 4.95, "with_it": 4.75}, "d_band_centre_of_the_bonded_atoms_when_clean_eV": 1.01, "largest_move_of_a_slab_atom_Å": 0.34, "wavenumbers_cm-1": "192i 63 99 146 170 193 223 264 329 396 469 514 529 725 823 1081 1348 1364 1373 2736 2876 2908 2948 3011", "structure_Å": "Ti1 0.00 0.00 0.77; C2 2.55 0.79 0.97; H3 3.33 1.28 1.60; H4 2.02 0.13 1.71; C5 -0.17 -0.15 2.86; H6 -0.48 0.86 3.19; H7 0.65 -0.51 3.50; H8 -1.04 -0.83 3.00; Si(s) -0.41 -0.42 -1.90; Ti(s) -0.63 2.14 -1.12; Ti(s) 2.15 -0.23 -1.11; Si(s) -2.34 0.18 -0.27; Si(s) 0.44 -2.26 -0.28; Si(s) 1.55 2.20 0.15; Si(s) 4.44 -0.16 0.02"}}, "run_times": ["a search for a fragment's poses with the learned potential PET-MAD (98 atoms): 582 s on 16 vCPUs (Intel Xeon).", "a search for a step's saddles with the learned potential PET-MAD (98 atoms): 1,281 s on 16 vCPUs (AMD EPYC).", "rev-vdW-DF2 search for a saddle and its ends in our DFT code, with the learned potential PET-MAD choosing the steps, 2 runs (98 atoms): 613 to 1,561 s each on 16 vCPUs (Intel Xeon).", "rev-vdW-DF2 relaxation of a slab in our DFT code (90 atoms): 52 s on 16 vCPUs (Intel Xeon).", "rev-vdW-DF2 single point on a slab in our DFT code, with a search for lower electronic states, 3 runs (90 to 98 atoms): 31 to 934 s each on 16 vCPUs (AMD EPYC, Intel Xeon).", "r²SCAN+rVV10 single point on a slab in our DFT code, with a search for lower electronic states, 2 runs (90 to 98 atoms): 119 to 184 s each on 16 vCPUs (AMD EPYC).", "optB88-vdW single point on a slab in our DFT code, with a search for lower electronic states, 2 runs (90 to 98 atoms): 33 to 81 s each on 16 vCPUs (AMD EPYC, Intel Xeon).", "RPBE single point on a slab in our DFT code, with a search for lower electronic states, 2 runs (90 to 98 atoms): 44 to 101 s each on 16 vCPUs (AMD EPYC, Intel Xeon).", "searches for saddles and their ends with a learned potential, and not DFT (98 atoms): 22 s on one shared H100.", "rev-vdW-DF2 force constants of an adsorbate by finite differences in our DFT code, 2 runs (98 atoms): 386 to 491 s each on 16 vCPUs (AMD EPYC)."]}